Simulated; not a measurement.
{"formula": "ZrTi2In5", "space_group": "I4/mmm", "property": "orbital make-up of the electronic states", "method": {"name": "r²SCAN, with Löwdin's projections of the states", "program": "our DFT code", "known_error": "In our tests on 61 crystals, our DFT code and VASP agreed within 0.05 eV on a centre and 1 point on a share nine times in ten, but another choice of orbitals often changes a share by 10 to 60% of itself, and typically moves a centre by 0.1 eV, or by 0.3 for an early metal's d and 0.7 for a metal's p."}, "notes": ["Our DFT code projects the states on free atoms' orbitals, made orthogonal by Löwdin's method, and our own script averages over energy, so counts and shares are approximate.", "A shell's centre is the mean energy of the middle 80% of its filled states, over all its element's atoms, and its marks are the means around their 10% and 90% points. Its count includes its share of the bonds, so a formally empty shell has one too.", "Energies are from the Fermi level, and states are counted down to −17 eV. A shell may have gaps between its marks, so its centre is a mean and needn't be a level. Weight in a distant band can pull a mark far out, and the centre too.", "Densities of states are of both spins, and are converged to about 5%, except beside narrow peaks and in dips. Those at the Fermi level are averaged over about 0.1 eV, so beside a steep edge they take in its tail.", "The rest of the states lies in shells that aren't named, such as most elements' outer s, or in no orbital, as between the atoms. Most metals' empty p shells aren't projected on, so their neighbours' counts and shares take in part of that weight.", "These states are calculated without spin–orbit coupling, which would split In 5p."], "caution": "The crystal's structure or ground state is in some doubt; see the notes after the results.", "structure": {"cell": {"a": 4.286, "c": 17.932}, "sites": [["Zr", "2a", 0, 0, 0], ["Ti", "4e", 0, 0, 0.2446], ["In", "2b", 0, 0, 0.5], ["In", "8g", 0, 0.5, 0.1343]], "relaxed_in": "r²SCAN", "starting_structure": "a calculated one from the Alexandria database"}, "values": {"filled_shells": {"Zr 4d": {"electrons_per_atom": 3.3, "centre_eV": -1.95, "lower_mark_eV": -5.5, "upper_mark_eV": -0.5}, "Ti 3d": {"electrons_per_atom": 3.0, "centre_eV": -1.26, "lower_mark_eV": -3.9, "upper_mark_eV": -0.3}, "In 5s": {"electrons_per_atom": 1.1, "centre_eV": -6.07, "lower_mark_eV": -9.1, "upper_mark_eV": -2.5}, "In 5p": {"electrons_per_atom": 2.2, "centre_eV": -3.39, "lower_mark_eV": -7.6, "upper_mark_eV": -1.0}}, "states_at_the_fermi_level_per_eV_per_atom": 0.45, "mean_states_per_eV_per_atom_in_ranges_from_the_fermi_level": {"−1.5 to 0 eV": 0.66, "−0.3 to 0 eV": 0.48, "0 to 0.3 eV": 0.43, "0 to 1.5 eV": 0.7}, "shares_at_the_fermi_level_percent": {"Ti 3d": 58, "In 5p": 18, "Zr 4d": 17, "In 5s": 2, "the rest": 5}, "states_at_the_fermi_level_per_eV_per_atom_of_its_element": {"Zr 4d": 0.61, "Ti 3d": 1.05, "In 5s": 0.015, "In 5p": 0.13}}, "ground_state": {"method": "r²SCAN", "program": "our DFT code", "energy_above_hull_meV_per_atom": 10, "magnetic_order": "antiferromagnetic", "kind_of_order_is_decided_in_this_method": false}, "notes_on_the_results": {"notes": ["Within 1.5 eV of the Fermi level the density of states, per eV and atom and averaged over about 0.1 eV, is highest (1.39) at the upper end of that range. Within 1.5 eV of the Fermi level it is lowest (0.42) at +0.20 eV.", "The remaining notes are on the crystal's structure and ground state.", "The magnetic order is undecided, since the lowest states are too close to rank with confidence. Only some starts reach its moments, and DFT often gives such a metal moments that the real one lacks, so this one's may not be real."]}, "run_times": {"this_property": ["Our DFT code, r²SCAN single point with density of states (16 atoms, 192 k-points, 900-point k-mesh for the density of states, spin-polarised): 96 s on 16 vCPUs (AMD EPYC)."]}}